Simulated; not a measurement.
{"formula": "AlTi7N8", "space_group": "Fm-3m", "property": "electron–phonon coupling and superconductivity", "method": {"name": "An attempt at harmonic phonons and their coupling to the electrons by linear response in r²SCAN, without spin–orbit coupling", "program": "dft", "known_error": "In our tests, several metals that have been made had an imaginary phonon in PBEsol, and of the 48 that didn't, three had one in r²SCAN."}, "structure": {"cell": {"a": 8.427}, "sites": [["Al", "4a", 0, 0, 0], ["Ti", "4b", 0.5, 0.5, 0.5], ["Ti", "24d", 0, 0.25, 0.25], ["N", "8c", 0.25, 0.25, 0.25], ["N", "24e", 0.2422, 0, 0]], "relaxed_in": "r²SCAN", "starting_structure": "an ordered model of a disordered alloy, made by putting other elements into a structure from the Materials Project or the Crystallography Open Database and relaxing it with the learned potential PET-OMat"}, "values": {"electron_phonon_coupling_lambda": null, "superconducting_temperature_K": null}, "ground_state": {"method": "r²SCAN", "program": "dft", "energy_above_hull_meV_per_atom": 72, "magnetic_order": "none"}, "notes_on_the_results": {"notes": ["No value is given. In r²SCAN it has an imaginary harmonic phonon, of 8.5i meV at q = (1, 0, 0) in the reciprocal axes of the cell that is given. The crystal may distort, or be held by its atoms' own motion, or the functional may be wrong. In that phonon, Ti has 98% of the atoms' mean square displacement. Of the mean square motion between Ti and its nearest neighbours (N), 29% is along the bonds and the rest across them. The run stops at the first phonon past about 2.5i meV, so any that it hadn't reached may be more strongly imaginary."]}, "run_times": {"this_property": ["r²SCAN single point, 2 runs (16 atoms): 6 s (4×4×4 k-mesh) and 12 s (9×9×9 k-mesh) on 4 vCPUs (AMD EPYC).", "r²SCAN relaxation (16 atoms, 7×7×7 k-mesh, 2 steps): 4 s on 16 vCPUs (AMD EPYC).", "r²SCAN DFPT electron–phonon coupling with its ground state, Boltzmann resistivity and Eliashberg equations, stopped early after an imaginary phonon (16 atoms, 6×6×6 k-mesh, 2×2×2 q-mesh): 22 min on 16 vCPUs (AMD EPYC).", "Together these used 6.0 vCPU-hours."]}}